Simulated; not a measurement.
{"formula": "Na3CrV2Se6", "space_group": "C2/m", "property": "relaxed structure and formation energy", "method": {"name": "r²SCAN", "program": "dft", "known_error": "On compounds other than oxides and halides in our tests, it missed measured formation enthalpies by 0.06 eV per atom and volumes by 1.6% on average. Its competing phases and elements may have used any of our builds. Put on one zero, their energies agreed within 0.13 meV per atom in nine of ten, but about one magnetic run in fifty ended in another state."}, "notes": ["A learned potential took the relaxation's first steps, and DFT finished it. No distortion of lower symmetry was looked for, except any that an order of spins or orbitals brings, so the crystal may be unstable against one.", "The hull is built from a list of measured and predicted phases of these elements, in the same method. Most of those were relaxed by a learned potential and then loosely by DFT, which in a few left the potential's cell as it was.", "In our tests the cohesive energies of 22 transition metals missed by 0.4 eV per atom on average, and a compound carries its elements' errors in proportion.", "A label such as Na1 counts that element's sites, in the structure's order.", "The formation energy is relative to bcc Na, antiferromagnetic bcc Cr, bcc V and trigonal Se.", "Our list of phases has no other structure of this formula, so none was compared.", "r²SCAN can choose the wrong magnetic order, or give one to a crystal that really has none."], "caution": "Some of these results are doubtful; see the notes after them.", "structure": {"cell": {"a": 6.539, "b": 11.224, "c": 7.171, "beta": 107.68}, "sites": [["Na", "2a", 0, 0, 0], ["Na", "4g", 0, 0.3306, 0], ["Cr", "2d", 0, 0.5, 0.5], ["V", "4h", 0, 0.1624, 0.5], ["Se", "4i", 0.2412, 0, 0.7088], ["Se", "8j", 0.2317, 0.334, 0.7052]], "relaxed_in": "r²SCAN", "before_relaxation": {"source": "a calculated one from the Alexandria database", "space_group": "C2/m", "cell": {"a": 6.609, "b": 11.196, "c": 7.19, "beta": 107.39}, "sites": [["Na", "2a", 0, 0, 0], ["Na", "4g", 0, 0.3262, 0], ["Cr", "2d", 0, 0.5, 0.5], ["V", "4h", 0, 0.1528, 0.5], ["Se", "4i", 0.2449, 0, 0.7124], ["Se", "8j", 0.2289, 0.3328, 0.6981]]}}, "values": {"formation_energy_eV_per_atom": -1.133, "energy_above_hull_meV_per_atom": 3, "cohesive_energy_eV_per_atom": 3.73, "band_gap_eV": 0.07, "gap_is_direct": false, "least_direct_gap_eV": 0.17, "density_g_per_cm3": 4.61, "volume_Å3_per_atom": 20.89, "magnetic_order": "ferromagnetic", "kind_of_order_is_decided_in_this_method": false, "net_moment_μB_per_formula_unit": 7.0, "dimensions_of_bonding": 3, "is_polar": false, "nearest_neighbours_Å": {"Cr–Se": 2.56, "V–Se": 2.57, "Na–Se": 2.95}, "neighbours": {"Na1": "6 Se (4 at 2.96 and 2 at 2.97 Å) [NaSe₆ octahedron, angles 78 to 102°]", "Na2": "6 Se at 2.95 Å [NaSe₆ octahedron, angles 78 to 102°]", "Cr": "6 Se (4 at 2.56 and 2 at 2.58 Å) [CrSe₆ octahedron, angles 87 to 93°]", "V": "6 Se (2 at 2.57 and 4 at 2.61 Å) [VSe₆ octahedron, angles 85 to 95°]", "Se1": "2 V at 2.57 Å, 1 Cr at 2.58 Å and 3 Na (2 at 2.95 and 1 at 2.97 Å)", "Se2": "1 Cr at 2.56 Å, 2 V at 2.61 Å and 3 Na (2 at 2.95 and 1 at 2.96 Å)"}, "shortest_distances_of_other_pairs_Å": {"V–V": 3.65, "Na–Na": 3.71, "Cr–V": 3.74}, "lowest_mixture_of_other_formulas": [{"formula": "NaVSe2", "space_group": "C2/m", "share_of_atoms": 0.667, "formation_energy_eV_per_atom": -1.151, "structure_is_by_analogy": true}, {"formula": "NaCrSe2", "space_group": "R-3m", "share_of_atoms": 0.333, "formation_energy_eV_per_atom": -1.105, "structure_is_from": "the Materials Project"}], "energy_above_that_mixture_meV_per_atom": 3}, "notes_on_the_results": {"notes": ["Through its 6 Se, each Na shares edges with 6 Na, 2 Cr and 4 V, and corners with 2 Cr and 4 V. Through its 6 Se, Cr shares edges with 6 Na and 6 V, and corners with 6 Na. Through its 6 Se, V shares edges with 6 Na, 3 Cr and 3 V, and corners with 6 Na.", "The relaxed crystal is itself among the listed phases, one from Alexandria.", "The magnetic order is undecided, since the lowest states are too close to rank with confidence.", "The band gap is indirect, from the zone-boundary point k = (0, 1, 0) to Γ. Both edges of the gap belong to the majority spin. The least direct gap within one spin lies at the zone-boundary point k = (0, 1, 0). Here k is in the reciprocal axes of the conventional cell.", "Calculated moments can open a gap as narrow as this crystal's in one that is really a metal, as r²SCAN's do in TaSe₂, though a real gap may also be wider."]}, "run_times": {"relaxation_and_ground_state": ["The learned potential PET-OMat, first guess at the structure, which DFT may not use (12 atoms): 10 s on 4 vCPUs (AMD EPYC).", "r²SCAN single point, 2 runs (12 atoms): 19 s (36 k-points, spin-polarised) and 25 s (160 k-points, light settings) on 4 vCPUs (Intel Xeon).", "r²SCAN single point, 22 runs (spin-polarised): from 18 s (12 atoms, 180 k-points, light settings) to 7.9 min (48 atoms, 128 k-points) on 16 vCPUs (Intel Xeon), summing to 25 min.", "r²SCAN relaxation, 2 runs (spin-polarised): 53 s (12 atoms, 180 k-points, 7 steps) and 8.3 min (48 atoms, 24 k-points, 10 steps) on 16 vCPUs (Intel Xeon).", "r²SCAN single point with band energies, 2 runs (12 atoms, 8×8×8 k-mesh, spin-polarised): 75 s (bands at 272 k-points) and 2.4 min (bands at 53 k-points) on 16 vCPUs (Intel Xeon).", "Together these used 10 vCPU-hours."]}}